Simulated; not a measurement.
{"formula": "Ba3Ru2IrO9", "space_group": "R-3m", "property": "surface energy and work function", "of": {"face": "(0 1 -1 2)", "termination": "half a plane of O, with BaO at 0.30 Å beneath it as cut"}, "method": {"name": "r²SCAN on a slab", "program": "dft", "known_error": "In our r²SCAN tests on four faces of Fe and Ni, work functions were 0.25 to 1.0 eV too low, and Fe's mean surface energy matched measurement; other magnets' are untested."}, "notes": ["The slab was started in the crystal's magnetic order, and no other was tried at the face.", "The surface stress is rough: in our test on one face of a metal, it went from 0.8 to 1.9 N/m with the mesh and the thickness.", "The moments are sizes, for each element's outermost atoms, however deep those lie. Each is within a sphere whose radius is about 0.4 of its atom's shortest bond, so a change in that bond at the face changes the value by that alone.", "The cut leaves half of one plane on each side, and a face that ends in a whole plane can have very different values.", "The cut breaks 30.4 Ba–O (2.88 to 3.00 Å) and 4.3 Ru–O (1.99 Å) bonds per nm², for the two new faces together.", "The slab is bare and stoichiometric. A learned potential (PET-OMat) chose its cut and starting positions, from which r²SCAN relaxed it. A reconstruction may have been missed, and no other thickness was tried.", "The values leave out spin–orbit coupling.", "The remaining notes are on the crystal's structure and ground state.", "Without a U, r²SCAN can turn an insulating oxide or halide with moments into a metal.", "The magnetic orders were compared without spin–orbit coupling, which is strong on Ru, and can change which is lowest.", "r²SCAN can give a metal moments that are too large, or that the real one lacks, and can choose the wrong order."], "caution": "The crystal's structure or ground state is in some doubt; see the notes after the results.", "values": {"surface_energy_J_per_m2": 1.04, "work_function_eV": 3.48, "tensile_surface_stress_averaged_over_directions_N_per_m": 0.7, "outer_atoms_move_out_from_slab_middle_A": {"O": -0.22}, "moment_within_spheres_of_topmost_atoms_μB": {"Ru": 1.0}, "their_moment_within_spheres_in_the_crystal_μB": {"Ru": 1.08}}, "structure": {"cell": {"a": 5.766, "c": 21.775}, "sites": [["Ba", "3a", 0, 0, 0], ["Ba", "6c", 0, 0, 0.2185], ["Ru", "6c", 0, 0, 0.383], ["Ir", "3b", 0, 0, 0.5], ["O", "9e", 0.5, 0, 0], ["O", "18h", 0.1564, 0.8436, 0.5593]], "relaxed_in": "r²SCAN", "starting_structure": "a calculated one, made by putting other elements into a structure from the Materials Project or the Crystallography Open Database and relaxing it with the learned potential PET-OMat", "slab": {"atoms": 90, "thickness_A": 13.6, "surface_cell": {"a": 5.77, "b": 15.97, "gamma": 90.0}}}, "ground_state": {"method": "r²SCAN", "program": "dft", "energy_above_hull_meV_per_atom": 0, "magnetic_order": "antiferromagnetic"}, "notes_on_the_results": {"notes": ["The remaining notes are on the crystal's structure and ground state.", "The Ru ions lie on a symmetry axis and, by a rough count from the net moment, may have their d level partly filled, and no run started from a Jahn–Teller distortion that alternates from ion to ion. So r²SCAN could have missed a gap that needs such a distortion, or an order of the orbitals or charges."]}, "run_times": {"this_property": ["The learned potential PET-OMat, first guess at the structure, which DFT may not use (30 atoms): 19 s on 4 vCPUs (AMD EPYC).", "The learned potential PET-OMat, screening and relaxations of candidate slabs, 4 runs: from 2.0 min (at most 96 atoms, 1 face) to 11 min (at most 157 atoms, 6 faces) on 16 vCPUs (AMD EPYC), summing to 20 min.", "r²SCAN relaxation in a fixed cell, 4 runs (spin-polarised, cell with vacuum): from 49 s (30 atoms, 49 k-points, 7 steps) to 7.3 min (90 atoms, 21 k-points, 8 steps) on 16 vCPUs (AMD EPYC), summing to 20 min.", "r²SCAN single point, 2 runs (spin-polarised): 10 s (30 atoms, 560 k-points) and 13 s (90 atoms, 40 k-points, cell with vacuum) on one H100 GPU.", "r²SCAN single point, 5 runs (spin-polarised): from 55 s (30 atoms, 100 k-points, cell with vacuum) to 11 min (90 atoms, 40 k-points, cell with vacuum) on 16 vCPUs (AMD EPYC), summing to 25 min.", "Together these used 18 vCPU-hours and 22 s of an H100.", "These runs were for 4 cuts of its faces together."]}}